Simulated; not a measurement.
{"material": "rutile TiO₂ with 1 Ge for Ti in 8 formula units, as a (001) film at −2% biaxial strain", "wanted": "its permittivity, soft modes and gap, as a capacitor's dielectric", "series": ["rutile TiO₂ with 1 M for Ti in 8 formula units, as a (001) film at −2% biaxial strain: M changes", "rutile TiO₂ with 1 Ge for Ti in 8 formula units, as a (hkl) film at −2% biaxial strain: the film's plane changes", "rutile TiO₂ with 1 Ge for Ti in 8 formula units, as a (001) film under biaxial strain: the strain changes"], "method": "Plane-wave PAW DFT in VASP 6.6.1 (a patched build, r10), at 0 K and without spin, in a neutral periodic cell, Ti₇GeO₁₆. It has a cutoff of 600 eV, mostly the GW potentials, a correction for Pulay stress, and 16 k-points, moved a quarter of a step off Γ. The learned potential PET-MAD searched for distortions from 33 shaken starts, and PBEsol relaxed its lowest 2 minima and went on from the lowest. Each functional relaxed the atoms and the lattice itself, and went on downhill wherever a vibration at Γ was unstable, alone or with a strain, whose stiffness was taken from the learned potential. So only distortions with this cell's period were tried. The film is a bulk cell with no surfaces, which can stretch and shear out of its plane. Its strain is counted from the stress-free cell's lattice in the same functional, with the shear that its dopants' order gives it, and is positive in tension. Force constants are by central differences: along all 69 directions in PBEsol, and along the soft and polar ones (14 in r²SCAN+rVV10 and 14 in the LDA) in the others, with PBEsol's between the rest. Optical permittivities and Born charges are by perturbation theory, which VASP doesn't have for meta-GGAs. So each permittivity that is labelled r²SCAN+rVV10 has that functional's structure and forces, but PBEsol's optical part and Born charges on that structure. For fields of 1 MV/cm, the atoms are relaxed at fixed strain under the field's forces on their zero-field Born charges, with the symmetry that the field leaves. Gaps are on a finer mesh through Γ. A hybrid's is for the r²SCAN+rVV10 structure, as PBEsol's gap there plus the hybrid's change from it on a coarse mesh. The dielectric-dependent hybrid is PBE0 with its share of exact exchange set to 1 over PBEsol's mean optical permittivity there. In r²SCAN+rVV10 the force on an atom of Ge has a numerical ripple as it crosses the real-space grid. That was measured by sliding the whole crystal rigidly, at one k-point, and taken off the force constants, though some of it remains in the structure and in the values in a field. ", "definitions": "Permittivities are relative and at fixed strain, for one domain with classical ions at 0 K, and have no part from moving walls, hopping defects or carriers. a, b and c are the conventional axes of the ideal rutile structure, as this cell deforms them. Where it shears them, values along a, b and c are along the three perpendicular directions that lie nearest to them. A mean is a third of the trace. A numerical range is for every force constant being 0.1 eV/Å² stiffer or softer, and a permittivity is given as over a value where a direction that carries a dipole is too flat to resolve. The permittivity between two fields is the change in electric displacement over the change in field, each applied to the relaxed cell. An axis's soft mode is the lowest transverse vibration that gives at least a tenth of the ions' permittivity along it, or else the one that gives most. Where several give about a tenth, a slight change in the forces can change which that is. Even with no strain, a film's plane can split equal vibrations, and so their share. A negative frequency is an imaginary one. A polar distortion is one that allows a polarisation which the ions on their ideal sites wouldn't, and may be only a dopant's off-centring. Shifts are from the nearest ideal sites, less the anions' mean shift. Their polarisation has no part from the electrons, and includes that of the atoms that move around a dopant or vacancy, which isn't ferroelectricity. Space groups hold within 0.012 Å, and coordinations are Hoppe's effective ones. A cell's framework is the bonds of the cations on Ti's sites, up to 1.3 times each one's mean length. The cell counts as its phase while it keeps most of the ideal framework's bonds, gains few others, and keeps roughly its shape, so it may be tilted, distorted, or rebuilt around a dopant.", "known_errors": ["Against measurements, where the first method is judged by marks that were set beforehand. In these checks alone, a cell with any polar distortion counts as having a 1/ε of 0, since none of the measured crystals is ferroelectric.", "1/ε of rutile, anatase, SnO₂ and GeO₂ at room temperature, in r²SCAN+rVV10, PBEsol and the LDA: 7 values are off by a mean 27%, 31% and 21%, or with signs −23%, −31% and −19% (mark 20%). That misses.", "1/ε of rutile, titanates and BaZrO₃ under 50 K, in r²SCAN+rVV10, PBEsol and the LDA: 6 values are off by a mean 32%, 49% and 31%, or with signs −27%, −49% and −2.7% (mark 20%). That misses.", "1/ε between undoped oxides or their axes, in r²SCAN+rVV10, PBEsol and the LDA: 20 changes are off by 23%, 24% and 26% of their mean size (mark 50%); the sign is right in 20, 20 and 20 of 20 (mark 80%). That passes. Scored again afterwards, with each polar cell's own permittivity: 20 changes are off by 24%, 26% and 26% of their mean size; the sign is right in 20, 19 and 20 of 20.", "1/ε with doping or alloying, in rutile, perovskites and MgO, where Al in rutile has only a sign, in r²SCAN+rVV10, PBEsol and the LDA: 7 changes are off by 132%, 122% and 136% of their mean size (mark 50%); the sign is right in 8, 5 and 7 of 10 (mark 80%). That misses. Scored again afterwards, with each polar cell's own permittivity: 7 changes are off by 62%, 72% and 63% of their mean size; the sign is right in 8, 6 and 7 of 10.", "Anatase's soft mode under strain, with no measurement on strained rutile, in r²SCAN+rVV10, PBEsol and the LDA: 3 changes are off by 113%, 121% and 62% of their mean size (mark 50%); the sign is right in 3, 3 and 3 of 3 (mark 100%). That misses.", "SrTiO₃'s permittivity between ±1 MV/cm at room temperature, from a fit that is probably extrapolated, and which of two directions in rutile a field lowers more, in r²SCAN+rVV10, PBEsol and the LDA: 1 value is off by 39%, 54% and 17%, or with signs 39%, 54% and 17% (mark 30%); the sign is right in 1, 1 and 1 of 1 (mark 100%). That misses.", "Undoped oxides' soft modes at room temperature, in r²SCAN+rVV10, PBEsol and the LDA: 11 values are off by a mean 17%, 27% and 15%, or with signs −14%, −27% and −9% (mark 15%). That misses.", "Lattice constants from rutile to RuO₂, IrO₂ and SnO₂, in r²SCAN+rVV10, PBEsol and the LDA: 6 changes are off by 10%, 17% and 16% of their mean size (mark 20%); the sign is right in 6, 6 and 6 of 6 (mark 100%). That passes.", "Undoped oxides' lattice constants at room temperature, in r²SCAN+rVV10, PBEsol and the LDA: 12 values are off by a mean 0.2%, 0.3% and 1.2%, or with signs −0.2%, −0.3% and −1.2% (mark 0.5%). That passes.", "Undoped oxides' optical permittivity, which for the first method is PBEsol's on its structure, in r²SCAN+rVV10, PBEsol and the LDA: 7 values are off by a mean 15%, 16% and 15%, or with signs 15%, 16% and 15% (mark 10%). That misses.", "Undoped oxides' gaps, mostly optical ones, in HSE06, the dielectric-dependent hybrid, r²SCAN+rVV10, PBEsol and the LDA: 18 values are off by a mean 8%, 6%, 29%, 42% and 40%, or with signs −2.6%, 3.0%, −29%, −42% and −40% (mark 10%); 11 changes are off by 38%, 20%, 38%, 48% and 43% of their mean size (mark 50%); the sign is right in 10, 11, 10, 9 and 10 of 11 (mark 80%). That passes.", "Undoped rutile TiO₂ is much too soft here. Its permittivity in r²SCAN+rVV10 is about 270 along a and 440 along c, against a measured 90 and 167 at room temperature, and 115 and 251 at 4 K (Samara and Peercy). So it probably turns polar too readily with strain or dopants. In PBEsol even the stress-free crystal distorts, by its vibration at (½, ½, ¼), which the real one doesn't.", "A ferroelectric cell's permittivity is that of one frozen domain. So a dopant or strain that makes it more polar can lower it here, and yet raise it at room temperature, by bringing the Curie point nearer. No such permittivity has a check against measurements.", "A finer k-mesh moved a soft mode's force constant by up to 0.1 eV/Å² in rutile, anatase and SrTiO₃, which is about 3% of a permittivity of 100, and 30% of one of 1,000. Equivalent axes can differ by as much. Four cases were repeated whole on finer meshes, which moved their gaps by under 1%.", "In the first 63 repeats in Quantum ESPRESSO, with other potentials, PBEsol's 1/ε differed by a median 3%. Soft crystals differed more: KTaO₃'s permittivity was about 330 here and 2,500 there, and BaO's 109 and 75.", "A doped cell is one arrangement, and not an average over them. So the arrangement, and the cell's shape, can decide the sign of a change, and of a trend with the share.", "The learned potential slightly favours polar forms. Of the first 135 cells that were searched again from another seed, two ended lower, by 1 and 4 meV per formula unit. "], "static_permittivity_normal_to_the_film": {"r²SCAN+rVV10": 132, "PBEsol": 162, "LDA": 127}, "static_permittivity_along_a_b_c": {"r²SCAN+rVV10": [139, 139, 132], "PBEsol": [118, 118, 162], "LDA": [144, 144, 127]}, "mean_static_permittivity": {"r²SCAN+rVV10": 137, "PBEsol": 132, "LDA": 139}, "principal_static_permittivities": {"r²SCAN+rVV10": [100, 132, 178], "PBEsol": [116, 119, 162], "LDA": [97.9, 127, 191]}, "optical_permittivity_along_a_b_c": {"PBEsol on the r²SCAN+rVV10 structure": [7.11, 7.11, 8.15], "PBEsol": [6.99, 6.99, 8.1], "LDA": [7.12, 7.12, 8.15]}, "normal to the film": {"static_permittivity's_numerical_range": {"r²SCAN+rVV10": [128, 136], "PBEsol": [156, 169], "LDA": [124, 131]}, "permittivity_between_fields_of_±1_MV_per_cm": {"r²SCAN+rVV10": 128, "PBEsol": 149, "LDA": 123}, "polarisation_gained_in_each_field_uC_per_cm2": {"r²SCAN+rVV10": [11.22, 11.22], "PBEsol": [13.11, 13.11], "LDA": [10.81, 10.81]}, "energy_stored_in_each_field_J_per_cm3": {"r²SCAN+rVV10": [5.53, 5.53], "PBEsol": [6.26, 6.26], "LDA": [5.31, 5.31]}}, "soft_mode_along_a_b_c_per_cm": {"r²SCAN+rVV10": [92, 92, 113], "PBEsol": [80, 80, 102], "LDA": [42, 42, 113]}, "its_share_of_the_ions'_permittivity": {"r²SCAN+rVV10": [0.11, 0.11, 0.29], "PBEsol": [0.19, 0.19, 0.39], "LDA": [0.22, 0.22, 0.29]}, "the_cell's_lowest_and_highest_optical_vibration_per_cm": {"PBEsol": [61, 833]}, "gap_eV": {"r²SCAN+rVV10": 2.25, "PBEsol": 1.87, "LDA": 1.82, "HSE06": 3.5, "dielectric-dependent hybrid": 3.12}, "dielectric-dependent_hybrid's_share_of_exact_exchange": 0.134, "space_group": {"r²SCAN+rVV10": "C2/m", "PBEsol": "C2/m", "LDA": "C2/m"}, "a_b_c_A": {"r²SCAN+rVV10": [4.473, 4.473, 2.986], "PBEsol": [4.484, 4.484, 2.977], "LDA": [4.442, 4.442, 2.958]}, "angles_deg": {"r²SCAN+rVV10": [90.0, 90.0, 89.8], "PBEsol": [90.0, 90.0, 89.7], "LDA": [90.0, 90.0, 89.9]}, "volume_per_formula_unit_A3": {"r²SCAN+rVV10": 29.87, "PBEsol": 29.94, "LDA": 29.18}, "mean_polar_shift_of_Ti_along_a_b_c_A": {"r²SCAN+rVV10": [0.0, 0.0, 0.0], "PBEsol": [0.0, 0.0, 0.0], "LDA": [0.0, 0.0, 0.0]}, "as_a_film": {"normal_along_a_b_c": [0.0, 0.0, 1.0], "mean_stress_in_the_plane_GPa": {"r²SCAN+rVV10": -8.3, "PBEsol": -7.5, "LDA": -8.4}, "energy_over_the_stress-free_cell_meV_per_formula_unit": {"r²SCAN+rVV10": 30.1, "PBEsol": 27.8, "LDA": 30.0}}, "what_explains_them_in_r²SCAN+rVV10": {"by_element": {"Ti": {"mean_bond_A": 1.939, "shortest_bond_A": 1.901, "coordination": 6.0, "largest_shift_A": 0.07, "mean_PBEsol_born_charge_along_a_b_c_e": [6.32, 6.32, 7.32]}, "Ge": {"mean_bond_A": 1.891, "shortest_bond_A": 1.888, "coordination": 6.0, "largest_shift_A": 0.0, "mean_PBEsol_born_charge_along_a_b_c_e": [4.91, 4.91, 5.36]}, "O": {"largest_shift_A": 0.06, "mean_PBEsol_born_charge_along_a_b_c_e": [-3.07, -3.07, -3.54]}}, "framework's_bonds": {"ideal": 48, "lost": 0, "new": 0}, "valence_edge": {"over_the_mean_potential_at_the_oxygen_cores_eV": 122.89, "elements'_shares": {"O": 0.99}}, "conduction_edge": {"over_the_mean_potential_at_the_oxygen_cores_eV": 125.14, "elements'_shares": {"Ti": 0.89, "O": 0.07}}}, "changes": {"from": "rutile TiO₂ with 1 Ge for Ti in 8 formula units, as a (001) film at 0% biaxial strain", "1000 over the static permittivity normal to the film": {"r²SCAN+rVV10": 1.1, "PBEsol": 1.3, "LDA": 1.3, "methods_agree_on_the_sign": "yes"}, "1000 over the mean static permittivity": {"r²SCAN+rVV10": 0.0, "PBEsol": 1.3, "LDA": -0.2, "methods_agree_on_the_sign": "too close to tell"}, "the permittivity between fields of ±1 MV/cm normal to the film": {"r²SCAN+rVV10": -14.0, "PBEsol": -22.0, "LDA": -18.0, "methods_agree_on_the_sign": "yes"}, "the gap, in eV": {"r²SCAN+rVV10": 0.02, "PBEsol": 0.0, "LDA": 0.02, "HSE06": 0.04, "dielectric-dependent hybrid": -0.01, "methods_agree_on_the_sign": "too close to tell"}}, "r²SCAN+rVV10_structure": {"cell_A": [[4.48, 4.48, -0.003], [4.466, -4.466, 0.0], [-4.473, -0.007, -5.97]], "fractional_positions": {"Ti": "0.3853 0.8747 0.7494; 0.8647 0.3753 0.7506; 0.2441 0.2498 0.4996; 0.6250 0.1250 0.2500; 0.0059 0.0002 0.0004; 0.7550 0.7492 0.4985; 0.4950 0.5008 0.0015", "Ge": "0.1250 0.6250 0.2500", "O": "0.3756 0.1795 0.7504; 0.3756 0.5709 0.7504; 0.0523 0.7454 0.4908; 0.4395 0.7451 0.4901; 0.1250 0.3249 0.2500; 0.1250 0.9251 0.2500; 0.1977 0.5046 0.0092; 0.8744 0.0705 0.7496; 0.8744 0.6791 0.7496; 0.5535 0.2505 0.5010; 0.9459 0.2516 0.5032; 0.6250 0.4279 0.2500; 0.3041 0.9984 0.9968; 0.6965 0.9995 0.9990; 0.6250 0.8221 0.2500; 0.8105 0.5049 0.0099"}}, "run_times": ["a search with the learned potential PET-MAD, 2 runs (24 atoms): 108 to 116 s each on 16 vCPUs (AMD EPYC).", "PBEsol relaxation in VASP, 6 runs (24 atoms): 163 to 526 s each on 16 vCPUs (AMD EPYC, Intel Xeon).", "PBEsol forces on displaced atoms in VASP, 8 runs (24 atoms): 567 to 1,264 s each on 16 vCPUs (AMD EPYC, Intel Xeon).", "r²SCAN+rVV10 relaxation in VASP, 4 runs (24 atoms): 723 to 2,184 s each on 16 vCPUs (AMD EPYC).", "PBEsol permittivity and Born charges by perturbation theory in VASP, 3 runs (24 atoms): 1,101 to 1,157 s each on 16 vCPUs (AMD EPYC, Intel Xeon).", "r²SCAN+rVV10 forces on displaced atoms in VASP, 9 runs (24 atoms): 444 to 1,144 s each on 16 vCPUs (AMD EPYC, Intel Xeon).", "r²SCAN+rVV10 forces on a crystal that slides across the grid in VASP, 2 runs (24 atoms): 386 to 413 s each on 16 vCPUs (AMD EPYC).", "r²SCAN+rVV10 relaxation under constant forces in VASP (24 atoms): 1,251 s on 16 vCPUs (AMD EPYC).", "r²SCAN+rVV10 levels on a fine mesh in VASP (24 atoms): 711 s on 16 vCPUs (AMD EPYC).", "PBEsol relaxation under constant forces in VASP (24 atoms): 237 s on 16 vCPUs (AMD EPYC).", "PBEsol levels on a fine mesh in VASP, 3 runs (24 atoms): 156 to 283 s each on 16 vCPUs (AMD EPYC, Intel Xeon).", "LDA relaxation in VASP, 2 runs (24 atoms): 367 to 371 s each on 16 vCPUs (AMD EPYC).", "LDA forces on displaced atoms in VASP, 5 runs (24 atoms): 159 to 756 s each on 16 vCPUs (AMD EPYC, Intel Xeon).", "LDA permittivity and Born charges by perturbation theory in VASP (24 atoms): 1,036 s on 16 vCPUs (AMD EPYC).", "LDA relaxation under constant forces in VASP (24 atoms): 395 s on 16 vCPUs (AMD EPYC).", "LDA levels on a fine mesh in VASP (24 atoms): 317 s on 16 vCPUs (AMD EPYC).", "HSE06 single point in VASP, 2 runs (24 atoms): 470 to 660 s each on 32 vCPUs (AMD EPYC, Intel Xeon).", "dielectric-dependent hybrid single point in VASP (24 atoms): 456 s on 32 vCPUs (Intel Xeon)."]}